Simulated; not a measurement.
{"formula": "K4MnAs2S8", "space_group": "P2/c", "property": "Bader charges", "method": {"name": "r²SCAN+rVV10, with Bader's analysis of the density", "program": "our DFT code", "known_error": "In our tests on over 100 crystals, our DFT code's and VASP's mean charges of an element differed by 0.01 e in the median, and by about 0.3 e at most, in perchlorates, where our DFT code's match a calculation with all the electrons."}, "notes": ["Sites are numbered by element in the order of the structure's list, and are given only where an element's atoms differ by 0.05 e or more.", "A Bader charge is not an oxidation state: in a salt it's usually smaller, and in an alloy it also counts how the atoms share the space.", "Our own script averages the atoms' charges, and gives any maximum of the density on a bond between two like atoms of a non-metal or metalloid to those atoms.", "The remaining notes are on the crystal's structure and ground state.", "Without a U, the gap in r²SCAN+rVV10 of a compound with moments on an open d shell can be several times too narrow.", "r²SCAN+rVV10 can choose the wrong magnetic order, or give one to a crystal that really has none."], "structure": {"cell": {"a": 9.111, "b": 8.532, "c": 21.492, "beta": 110.01}, "sites": [["K", "2e", 0, 0.0914, 0.25], ["K", "2e", 0, 0.6207, 0.25], ["K", "4g", 0.2689, 0.3826, 0.985], ["K", "4g", 0.2954, 0.396, 0.1639], ["K", "4g", 0.4727, 0.1143, 0.8664], ["Mn", "4g", 0.1265, 0.1296, 0.4582], ["As", "4g", 0.1187, 0.1641, 0.6145], ["As", "4g", 0.3261, 0.3114, 0.3757], ["S", "4g", 0.0808, 0.3504, 0.3672], ["S", "4g", 0.1001, 0.3384, 0.5387], ["S", "4g", 0.1121, 0.1106, 0.882], ["S", "4g", 0.1786, 0.0503, 0.0709], ["S", "4g", 0.2805, 0.2342, 0.7082], ["S", "4g", 0.3512, 0.1965, 0.2912], ["S", "4g", 0.4104, 0.1588, 0.4626], ["S", "4g", 0.4534, 0.4723, 0.8924]], "relaxed_in": "r²SCAN+rVV10", "starting_structure": "a measured one from the Crystallography Open Database"}, "values": {"mean_charges_e": {"K": 0.83, "Mn": 1.29, "As": 1.2, "S": -0.88}, "charges_of_unlike_sites_e": {"S1": -0.93, "S2": -0.85, "S3": -0.89, "S4": -0.91, "S5": -0.83, "S6": -0.86, "S7": -0.85, "S8": -0.89}, "mean_basin_volumes_Å3": {"K": 21.4, "Mn": 12.3, "As": 14.2, "S": 33.2}}, "ground_state": {"method": "r²SCAN+rVV10", "program": "our DFT code", "energy_above_hull_meV_per_atom": 13, "magnetic_order": "antiferromagnetic"}, "run_times": {"this_property": ["Our DFT code, r²SCAN+rVV10 single point with Bader charges (120 atoms, 12 k-points, spin-polarised): 11 min on 16 vCPUs (AMD EPYC)."]}}